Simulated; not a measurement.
{"material": "amorphous SiO₂/largely crystalline HfO₂ with an oxide layer of 75% In and 25% La", "family": "dipole layers between amorphous silica and largely crystalline hafnia", "design": {"dopant": "La", "codopant": "In", "share": 75}, "added_cations_1e14_per_cm2": {"In": 5.44, "La": 1.81}, "method": "Learned potentials made this structure. NEP89 quenched the two films, and PET-MAD relaxed them, and then, with every mass set to 25 u, melted the middle of the stack at 5000 K, held it at 3200 K for 4.5 ps, cooled it to 1400 K in 9 ps and then to 100 K, and relaxed it. r²SCAN at 500 eV (PAW, Γ point, dipole correction) then relaxed it for up to 12 steps, towards 0.12 eV/Å. Atoms tagged 0 stayed where the potentials put them, and those tagged 2 moved as one body. The undoped stacks' and crystalline oxides' values were calculated beforehand in the DFT code, with the same PAW files. A threshold shift is the vacuum step of a blank, which is the same stack with a layer of HfO₂, less this stack's.", "check_against_measurements": "This method missed its check: for six elements, differences between mean shifts were 0.32 V off, where 0.25 was allowed and predicting no change gives 0.44. That supports a large change's direction, and not its size. The other quantities are unchecked. No measured shift was compared for In.", "limits": "There is no silicon channel, gate metal or fixed charge, and the layer was put at the interface by hand. The potentials have no explicit long-range electrostatics. PET-MAD's energies favour large dipoles more than r²SCAN's do, so it probably exaggerates differences between layers. The slab's free faces can set its gap. The melt's height is fixed by an assumed volume for each oxide, which the added thickness mostly repeats.", "note": "This is one small glass. Its step scatters from glass to glass by 0.6 to 1.2 V, depending on the layer, so only the mean of many is a prediction. A state's shares are as the DFT code divides it among the atoms, and another division would give other shares.", "zero_of_the_shifts": "The blank only adds HfO₂ to HfO₂, which should shift nothing, yet its vacuum step lies 0.26 ± 0.05 V from that of the stack with no layer, for an unknown cause. So the zero of these shifts is unsure by about that much, and those from the blank were mostly more negative than the measured ones. This layer's mean shift is negative from the blank and positive from the stack with no layer, so the calculation doesn't show which way it moves a threshold.", "threshold_shift_of_all_cells_V": {"mean": -0.252, "standard_error": 0.069, "cells": 127, "mean_from_the_stack_with_no_layer": 0.016}, "r2SCAN": {"vacuum_step_hafnia_less_silica_eV": -0.709, "slab_gap_eV": 2.858, "highest_filled_state_shares": {"Si": 0.01, "O": 0.95, "Hf": 0.01, "In": 0.03, "La": 0.01}, "lowest_empty_state_shares": {"Si": 0.04, "O": 0.56, "Hf": 0.02, "In": 0.35, "La": 0.03}, "threshold_shift_V": -0.817, "largest_force_left_eV_per_angstrom": 0.101, "dopants": {"In": {"effective_coordination_number": 4.55, "oxygen_bond_angstrom": 2.111, "share_of_its_oxygens_on_Si": 0.55, "share_of_its_oxygens_on_Hf": 0.4}, "La": {"effective_coordination_number": 5.52, "oxygen_bond_angstrom": 2.425, "share_of_its_oxygens_on_Si": 0.45, "share_of_its_oxygens_on_Hf": 0.55}}, "Si_O_Si_bridges": 41, "oxygens_on_one_Si": 14, "O_O_bonds": 0}, "structure_from_the_learned_potentials": {"cell_angstrom": [10.5, 10.5, 28.0], "elements": "Si Si O O Si O Si O Si Si O O O O O O Si O O Si O O Si O O O O O Si O O O O Si O O Si Si O O Si O Si Si O O Si Si O O O O O O Si O O O O O O O Si O O Si O Si Si O O Si O O O Hf Hf O Hf Hf O Hf Hf O O O O O O Hf O O O O O O O O O Hf Hf O O O Hf Hf O O O Hf O O O O Hf O Hf O O Hf Hf O Hf Hf Hf Hf O O O O O Hf O Hf O O O O O Hf O O O Hf In O In La O La In In O O In In O O O O O O O O", "tags": "10101111000111100010000110110000000110011110001110101001110001100001000111221222111212212211122122212112111212222121112212112121112222112121112211111111111111111111", "positions_angstrom": [[10.183, 3.779, 11.687], [3.743, 7.962, 6.151], [4.283, 0.289, 13.176], [6.683, 7.696, 8.046], [3.7, 10.226, 11.772], [1.328, 7.908, 9.436], [5.91, 8.404, 11.117], [2.725, 5.643, 9.244], [7.82, 4.75, 7.204], [2.595, 2.684, 7.48], [5.491, 1.182, 6.317], [7.989, 5.63, 18.991], [9.365, 7.324, 13.28], [2.997, 5.447, 14.424], [4.228, 8.655, 11.456], [7.615, 5.301, 8.722], [2.109, 6.927, 8.46], [10.08, 1.79, 8.317], [6.145, 6.965, 10.398], [6.416, 6.373, 8.93], [4.412, 10.348, 8.279], [3.906, 3.559, 7.8], [4.159, 0.345, 6.743], [6.176, 1.715, 15.308], [6.633, 8.453, 12.502], [9.396, 4.462, 7.04], [6.354, 3.533, 12.149], [6.26, 9.642, 10.101], [6.806, 7.455, 6.434], [1.114, 6.364, 7.328], [6.284, 1.548, 8.814], [2.072, 2.208, 8.916], [2.573, 7.153, 5.299], [4.028, 4.717, 8.92], [5.128, 5.672, 8.268], [0.201, 3.752, 10.13], [10.253, 8.295, 9.532], [6.64, 1.864, 7.248], [7.368, 5.939, 6.178], [5.332, 7.475, 17.47], [9.005, 1.431, 12.948], [2.085, 10.003, 11.851], [0.59, 0.03, 11.447], [9.496, 8.738, 6.506], [3.752, 9.564, 5.851], [1.523, 3.654, 6.807], [3.956, 6.371, 15.384], [0.584, 2.311, 9.48], [4.481, 4.012, 10.285], [0.493, 5.216, 5.111], [9.467, 5.186, 11.926], [6.892, 3.44, 6.971], [9.086, 2.588, 11.841], [9.544, 8.254, 8.067], [1.056, 6.641, 5.736], [9.55, 7.293, 10.566], [10.308, 9.722, 10.29], [0.787, 1.471, 10.826], [3.296, 7.754, 7.715], [2.926, 1.389, 6.59], [8.011, 1.134, 6.851], [7.554, 0.696, 12.982], [4.909, 4.173, 11.85], [10.473, 7.84, 5.554], [5.292, 7.533, 5.818], [9.605, 1.288, 6.823], [10.063, 10.273, 6.441], [5.38, 0.349, 9.462], [0.107, 3.94, 6.103], [7.954, 8.522, 5.964], [10.096, 2.412, 5.714], [10.078, 6.686, 11.992], [3.98, 3.096, 12.756], [10.475, 0.517, 17.236], [1.446, 3.898, 21.072], [8.166, 0.396, 22.454], [6.45, 2.205, 17.405], [4.165, 7.402, 20.879], [2.919, 0.399, 22.464], [5.58, 2.148, 21.353], [8.886, 8.968, 15.251], [1.171, 9.383, 17.422], [1.343, 2.167, 17.493], [9.417, 3.901, 20.868], [0.032, 2.162, 19.208], [9.416, 0.399, 20.872], [4.215, 2.152, 22.83], [2.683, 5.693, 19.029], [4.165, 0.402, 20.876], [0.333, 5.649, 21.354], [6.214, 9.231, 15.51], [0.295, 5.641, 15.453], [1.413, 2.425, 15.352], [9.414, 7.4, 20.869], [1.446, 7.4, 21.074], [7.724, 0.436, 17.214], [9.464, 2.151, 22.828], [7.024, 9.15, 22.878], [7.023, 5.644, 22.883], [6.548, 9.102, 17.598], [5.58, 9.149, 21.356], [2.742, 2.134, 19.016], [5.171, 3.839, 17.31], [1.773, 2.149, 22.889], [9.157, 7.35, 18.699], [9.137, 0.447, 18.775], [8.074, 9.098, 18.939], [1.774, 9.149, 22.888], [10.397, 3.773, 17.198], [2.918, 7.399, 22.465], [6.695, 0.398, 21.062], [4.165, 3.906, 20.878], [1.445, 0.399, 21.075], [3.031, 6.662, 16.725], [0.332, 2.148, 21.357], [5.274, 2.094, 19.182], [6.462, 5.584, 17.501], [5.268, 5.594, 19.206], [9.464, 9.145, 22.828], [8.169, 7.395, 22.455], [9.051, 3.878, 18.747], [7.022, 2.146, 22.877], [3.892, 0.399, 18.808], [3.887, 7.308, 18.799], [0.332, 9.148, 21.357], [1.247, 5.558, 17.42], [6.696, 3.899, 21.063], [0.053, 9.233, 19.208], [7.956, 2.174, 18.938], [4.043, 7.716, 14.399], [6.692, 7.396, 21.07], [2.918, 3.898, 22.464], [9.464, 5.646, 22.825], [8.168, 3.896, 22.453], [0.022, 5.61, 19.104], [10.149, 0.264, 12.743], [4.215, 5.649, 22.84], [5.498, 5.847, 15.552], [1.772, 5.649, 22.884], [3.829, 3.903, 18.789], [5.173, 0.299, 17.302], [7.782, 7.238, 17.084], [4.217, 9.151, 22.834], [5.578, 5.646, 21.361], [10.187, 3.693, 15.036], [0.712, 3.649, 12.95], [5.816, 1.912, 13.28], [7.158, 7.421, 14.381], [9.084, 2.046, 14.47], [3.929, 9.939, 15.34], [0.026, 7.736, 14.981], [2.513, 3.499, 14.058], [2.557, 0.491, 17.119], [5.281, 9.206, 19.284], [3.133, 6.892, 12.652], [7.804, 0.2, 15.127], [4.702, 5.702, 12.271], [0.223, 7.495, 17.3], [4.335, 0.741, 10.669], [7.684, 3.913, 17.081], [1.177, 6.867, 12.213], [2.783, 9.006, 18.616], [1.63, 8.964, 15.48], [2.444, 3.919, 17.248]]}, "structure_after_r2SCAN": {"cell_angstrom": [10.5, 10.5, 28.0], "elements": "Si Si O O Si O Si O Si Si O O O O O O Si O O Si O O Si O O O O O Si O O O O Si O O Si Si O O Si O Si Si O O Si Si O O O O O O Si O O O O O O O Si O O Si O Si Si O O Si O O O Hf Hf O Hf Hf O Hf Hf O O O O O O Hf O O O O O O O O O Hf Hf O O O Hf Hf O O O Hf O O O O Hf O Hf O O Hf Hf O Hf Hf Hf Hf O O O O O Hf O Hf O O O O O Hf O O O Hf In O In La O La In In O O In In O O O O O O O O", "tags": "10101111000111100010000110110000000110011110001110101001110001100001000111221222111212212211122122212112111212222121112212112121112222112121112211111111111111111111", "positions_angstrom": [[9.945, 3.687, 11.65], [3.743, 7.962, 6.151], [4.065, 0.269, 13.189], [6.683, 7.696, 8.046], [3.571, 10.199, 11.752], [1.274, 7.835, 9.471], [5.774, 8.387, 11.124], [2.72, 5.637, 9.232], [7.82, 4.75, 7.204], [2.595, 2.684, 7.48], [5.491, 1.182, 6.317], [7.418, 5.54, 19.027], [8.978, 7.154, 13.264], [2.623, 5.345, 14.382], [4.092, 8.65, 11.394], [7.615, 5.301, 8.722], [2.109, 6.927, 8.46], [10.08, 1.79, 8.317], [6.081, 6.962, 10.391], [6.416, 6.373, 8.93], [4.412, 10.348, 8.279], [3.906, 3.559, 7.8], [4.159, 0.345, 6.743], [5.826, 1.654, 15.341], [6.404, 8.43, 12.552], [9.396, 4.462, 7.04], [6.139, 3.613, 12.344], [6.195, 9.633, 10.129], [6.806, 7.455, 6.434], [1.114, 6.364, 7.328], [6.284, 1.548, 8.814], [2.072, 2.208, 8.916], [2.573, 7.153, 5.299], [4.028, 4.717, 8.92], [5.128, 5.672, 8.268], [0.102, 3.687, 10.146], [10.196, 8.244, 9.55], [6.64, 1.864, 7.248], [7.368, 5.939, 6.178], [4.755, 7.396, 17.487], [8.739, 1.324, 12.916], [1.949, 9.956, 11.876], [0.456, -0.007, 11.456], [9.496, 8.738, 6.506], [3.752, 9.564, 5.851], [1.523, 3.654, 6.807], [3.482, 6.282, 15.419], [0.578, 2.281, 9.496], [4.458, 4.012, 10.296], [0.493, 5.216, 5.111], [9.21, 5.094, 11.8], [6.892, 3.44, 6.971], [8.867, 2.472, 11.785], [9.544, 8.254, 8.067], [1.056, 6.641, 5.736], [9.378, 7.275, 10.531], [10.235, 9.683, 10.27], [0.739, 1.425, 10.835], [3.296, 7.754, 7.715], [2.926, 1.389, 6.59], [8.011, 1.134, 6.851], [7.263, 0.641, 12.962], [4.708, 4.197, 11.899], [10.473, 7.84, 5.554], [5.292, 7.533, 5.818], [9.605, 1.288, 6.823], [10.063, 10.273, 6.441], [5.351, 0.358, 9.485], [0.107, 3.94, 6.103], [7.954, 8.522, 5.964], [10.096, 2.412, 5.714], [9.767, 6.606, 11.976], [3.719, 3.099, 12.713], [9.927, 0.41, 17.264], [0.836, 3.787, 21.11], [7.556, 0.286, 22.492], [5.922, 2.109, 17.452], [3.554, 7.291, 20.917], [2.309, 0.288, 22.502], [4.97, 2.037, 21.391], [8.469, 8.864, 15.232], [0.619, 9.272, 17.453], [0.81, 2.047, 17.531], [8.807, 3.79, 20.906], [-0.544, 2.067, 19.231], [8.806, 0.289, 20.91], [3.605, 2.041, 22.868], [2.1, 5.604, 19.069], [3.555, 0.292, 20.914], [-0.277, 5.538, 21.392], [5.751, 9.16, 15.528], [-0.129, 5.539, 15.455], [1.089, 2.321, 15.352], [8.804, 7.289, 20.907], [0.835, 7.29, 21.112], [7.197, 0.321, 17.248], [8.853, 2.04, 22.866], [6.413, 9.039, 22.916], [6.413, 5.534, 22.921], [5.99, 9.001, 17.625], [4.97, 9.038, 21.394], [2.167, 2.015, 19.06], [4.614, 3.731, 17.347], [1.162, 2.038, 22.927], [8.593, 7.254, 18.73], [8.581, 0.34, 18.81], [7.493, 8.993, 18.981], [1.164, 9.038, 22.926], [9.853, 3.65, 17.178], [2.308, 7.288, 22.503], [6.085, 0.288, 21.1], [3.555, 3.795, 20.916], [0.835, 0.288, 21.113], [2.518, 6.498, 16.737], [-0.278, 2.038, 21.395], [4.696, 1.977, 19.211], [5.905, 5.492, 17.556], [4.683, 5.499, 19.236], [8.854, 9.034, 22.866], [7.559, 7.284, 22.493], [8.504, 3.78, 18.764], [6.412, 2.035, 22.915], [3.337, 0.285, 18.836], [3.315, 7.202, 18.832], [-0.279, 9.037, 21.395], [0.702, 5.449, 17.458], [6.085, 3.788, 21.101], [-0.531, 9.118, 19.228], [7.389, 2.069, 18.97], [3.572, 7.648, 14.452], [6.082, 7.286, 21.108], [2.308, 3.788, 22.502], [8.854, 5.535, 22.863], [7.558, 3.785, 22.491], [-0.56, 5.48, 19.124], [9.933, 0.203, 12.696], [3.605, 5.539, 22.878], [5.027, 5.764, 15.588], [1.162, 5.538, 22.922], [3.264, 3.794, 18.829], [4.617, 0.202, 17.303], [7.226, 7.159, 17.114], [3.607, 9.04, 22.872], [4.968, 5.536, 21.399], [9.867, 3.582, 15.001], [0.422, 3.577, 12.95], [5.558, 1.903, 13.314], [6.728, 7.326, 14.433], [8.795, 1.922, 14.444], [3.434, 9.89, 15.329], [-0.385, 7.615, 14.957], [2.214, 3.38, 14.037], [2.011, 0.367, 17.161], [4.704, 9.118, 19.31], [2.809, 6.812, 12.653], [7.406, 0.108, 15.154], [4.449, 5.739, 12.262], [-0.326, 7.377, 17.325], [4.262, 0.729, 10.674], [7.127, 3.827, 17.144], [0.852, 6.836, 12.263], [2.204, 8.89, 18.666], [1.16, 8.858, 15.535], [1.884, 3.808, 17.32]]}, "run_times": ["melt and quench of 2 cells with the learned potential PET-MAD, 64 runs (164 atoms): 2,007 to 5,425 s each on 4 vCPUs (AMD EPYC, Intel Xeon).", "r²SCAN relaxation, 127 runs (164 atoms): 134 to 1,088 s each on 16 vCPUs (AMD EPYC, Intel Xeon).", "HSE06 single point, 4 runs (164 atoms): 428 to 749 s each on 16 vCPUs (AMD EPYC)."]}